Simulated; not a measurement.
{"step": "HfHCpCl2* → HfHCpCl* + Cl*", "abbreviations": {"Cp": "cyclopentadienyl, C5H5"}, "face": "HfN(100)", "about": "Part of a network of reactions for the thermal atomic layer deposition of HfN on itself. The slab was cut from the crystal at rev-vdW-DF2's lattice (a = 4.529 Å), and is 6.9 Å thick, with its lowest 50% of atoms held and Hf and N outermost. In rev-vdW-DF2 it had the lowest surface energy of 6 endings with the film's own formula, of 6 low-index faces that aren't polar, each in its smallest cell. In rev-vdW-DF2's tests of this slab with Cl, CO and an adatom, a finer k-mesh than the energies' moved an energy of adsorption by up to 0.02 eV (1.1%), a wider cell (where the site was the same) by 0.01 eV (0.6%), and more held layers by 0.07 eV (3.0%), where the percentages are of those energies' mean size. Its low work function can bring the program's warning of density in the vacuum, but 7.5 Å more vacuum moved the energies of NH₃, NH₂ and Br by at most 0.001 eV (0.1% of their binding). Vibrations are taken on a rigid slab, so by the reduced mass the stretch of a bond to one of its N, other than H's, can be a quarter or more too low.", "method": "Plane-wave PAW DFT in our DFT code. rev-vdW-DF2 made the structures and vibrations, from starts that learned potentials proposed, and r²SCAN+rVV10, optB88-vdW and RPBE are single points on those structures. optB88-vdW is close kin to rev-vdW-DF2, so their agreement shows little, and RPBE has no dispersion, so it binds large fragments too weakly. A star marks what is adsorbed. Each fragment is alone in its cell on a clean face, where a film that grows is crowded and rough. Energies are electronic, with no zero-point energy unless they say so. The slab is Hf40N40, with its lowest 40 atoms held, in a cell of 1.03 nm² by 25 Å, with a dipole correction. Its k-mesh is 2×2 shifted for structures and 3×3 for energies, which are extrapolated from a Gaussian smearing of 0.2 eV. Each energy had a search for lower electronic states. rev-vdW-DF2's also tested for a magnet, and the other methods have spin only where it found one. Wavenumbers are with the slab held still, so by the reduced mass the stretch of a bond to one of its atoms is too low, by up to about half where that atom is much the lighter. Reactants and products are each at their lowest found, and apart, from runs that aren't among those timed here. Atoms count as bonded within 1.22 times the sum of their covalent radii plus 0.1 Å, and hollows of different stacking aren't told apart.", "search": "The learned potential PET-MAD began 18 scans and 40 guesses with the bonds half made, and refined the lowest, which it also tried at 24 other places. Another learned potential climbed from 32 copies of the lowest tops. DFT tried 1 of the lowest paths, and a lower one may exist. Moves between sites and conformers are taken to be faster than the step. One calculator jumped between all these structures, which is the likely cause of any warning on its trajectory's energy.", "known_errors": ["Against 15 barriers of small molecules on Ru, Rh, Ir and NiAl, derived from measurements (three are those of functionals that match molecular beams, one of them RPBE), the mean absolute error was 0.41 eV (46% of the mean size) in rev-vdW-DF2, 0.50 (55%) in r²SCAN+rVV10, 0.35 (39%) in optB88-vdW and 0.16 (18%) in RPBE. On average rev-vdW-DF2 put the 7 from the gas 0.56 eV (77%) too low, the 5 splittings on the surface 0.29 eV (31%) too low and the 3 recombinations 0.28 eV (22%) too high. In rev-vdW-DF2, 29 differences between them of over 0.2 eV (0.87 on average) were 58% off, and 86% had the right sign. So rev-vdW-DF2 missed our pass mark (0.2 eV and 25%, with differences under 50% off and 85% right in sign). RPBE met it. Trends between faces are barely tested. No measured case had a halogen, a precursor or a large ligand, or was on Mo or a silicide.", "In all 26 whole reactions that were checked against tabulated enthalpies (of metal halides, carbonyls and RuO₄), all four methods put the way from the gaseous precursor to the film too far uphill, by a mean 1.6 to 1.9 eV a molecule (47% to 57% of the mean size). Their spread doesn't show this error, and how it's shared among the steps is unknown.", "A random 162 steps were searched again on PET-MAD alone, about three times as hard and from another seed. In rev-vdW-DF2 its top was over 0.1 eV lower (about 14% of a typical barrier) in 24, and that much higher in 11. Only 10 of the lower ones were converged saddles that lead to the products, and those were at most 0.5 eV lower.", "As a test of the program alone, VASP made r²SCAN+rVV10 single points on the same structures for 1099 steps of smaller fragments without spin. Its barriers differed from our DFT code's by a mean 0.004 eV (0.6% of their mean size), and by at most 0.03."], "outcome": "The top is a saddle that was converged on DFT's forces, with a negative curvature along its mode. DFT relaxations from its two sides gave the structures before and after it. Those could stop at 0.05 eV/Å, so either may be a shelf and no true minimum.", "top_above_the_reactants_eV": {"rev-vdW-DF2": 0.35, "r²SCAN+rVV10": 0.35, "optB88-vdW": 0.34, "RPBE": 0.37, "range": "0.03 eV, 9% of their mean size (0.01 eV without RPBE)"}, "reaction_energy_eV": {"rev-vdW-DF2": 0.18, "r²SCAN+rVV10": 0.1, "optB88-vdW": 0.15, "RPBE": -0.07, "range": "0.25 eV, 200% of their mean size (0.08 eV without RPBE)", "signs": "differ, but only by RPBE's"}, "rates": {"about": "By transition-state theory, at kT/h over the highest in free energy of the top and the two sides, with no tunnelling, diffusion or count of equivalent paths. Where two fragments meet, a constant is per site, and is to be multiplied by both coverages. The adsorbate's atoms vibrate harmonically on a rigid slab, with imaginary modes and those under 50 cm⁻¹ raised to that, which understates the entropy of what is loosely bound.", "°C": [200, 300, 400], "forward": {"rev-vdW-DF2_zero_point_change_to_the_top_eV": -0.02, "rev-vdW-DF2_prefactor_over_the_top_at_300_°C_per_s": "2.8e+12", "log10_rate_constant_per_s": {"rev-vdW-DF2": [8.9, 9.6, 10.0], "r²SCAN+rVV10": [8.9, 9.6, 10.0], "optB88-vdW": [9.1, 9.7, 10.1], "RPBE": [8.8, 9.4, 9.9], "range": [0.3, 0.3, 0.2], "range_without_RPBE": [0.2, 0.1, 0.1]}}, "backward": {"rev-vdW-DF2_zero_point_change_to_the_top_eV": 0.02, "rev-vdW-DF2_prefactor_over_the_top_at_300_°C_per_s": "6.0e+11", "log10_rate_constant_per_s": {"rev-vdW-DF2": [9.8, 10.1, 10.4], "r²SCAN+rVV10": [8.9, 9.4, 9.7], "optB88-vdW": [9.6, 10.0, 10.2], "RPBE": [7.0, 7.8, 8.4], "range": [2.8, 2.3, 2.0], "range_without_RPBE": [0.9, 0.7, 0.7]}}}, "in_rev-vdW-DF2": {"apart": {"HfHCpCl2*": "Hf to 4 Hf and 1 N; Cl to 1 Hf (×2); H to 1 Hf", "HfHCpCl*": "Hf to 4 Hf and 1 N; C to 1 Hf; Cl to 1 Hf; H to 1 Hf", "Cl*": "Cl to 1 Hf"}, "along_the_path": {"before": {"eV_against_the_top_on_the_structures_mesh": -0.35, "parting_Hf1–Cl13_Å": 2.62, "bonded": "Hf to 4 Hf and 1 N; Cl to 1 Hf (×2); H to 1 Hf"}, "top": {"eV_against_the_top_on_the_structures_mesh": 0.0, "parting_Hf1–Cl13_Å": 3.42, "bonded": "Hf to 4 Hf and 1 N; C to 1 Hf; Cl to 1 Hf; Cl to 2 Hf; H to 1 Hf"}, "after": {"eV_against_the_top_on_the_structures_mesh": -0.22, "parting_Hf1–Cl13_Å": 4.99, "bonded": "Hf to 4 Hf and 1 N; C to 1 Hf; Cl to 1 Hf (×2); H to 1 Hf"}}, "at_the_top": {"bonds_to_the_slab_Å": {"Hf1–N(s)": [2.21], "Hf1–Hf(s)": [3.16, 3.17, 3.21, 3.21], "C10–Hf(s)": [2.79], "Cl12–Hf(s)": [2.61], "Cl13–Hf(s)": [2.67, 2.97], "H14–Hf(s)": [2.02]}, "own_bonds_Å": {"Hf1–C2": 2.49, "Hf1–C4": 2.51, "C2–C4": 1.41, "Hf1–C6": 2.47, "C4–C6": 1.42, "Hf1–C8": 2.43, "C6–C8": 1.42, "Hf1–C10": 2.43, "C2–C10": 1.43, "C8–C10": 1.44, "Hf1–Cl12": 2.49, "Hf1–H14": 1.92}, "bader_charge_e": -0.98, "bader_charges_e": {"Hf1": 1.67, "C2": -0.12, "C4": -0.14, "C6": -0.15, "C8": -0.17, "C10": -0.3, "Cl12": -0.71, "Cl13": -0.74}, "work_function_eV": {"clean": 2.87, "with_it": 3.31}, "d_band_centre_of_the_bonded_atoms_when_clean_eV": 1.44, "largest_move_of_a_slab_atom_Å": 0.18, "wavenumbers_cm-1": "51i 63 68 87 92 103 106 127 138 186 208 270 277 279 306 588 591 616 746 774 795 818 829 861 885 965 993 1039 1051 1096 1127 1229 1325 1346 1400 1408 1486 2960 3130 3136 3144 3152", "structure_Å": "Hf1 0.00 0.00 2.18; C2 -1.68 -1.18 3.59; H3 -2.73 -0.90 3.53; C4 -0.73 -0.65 4.49; H5 -0.92 0.12 5.24; C6 0.52 -1.27 4.23; H7 1.46 -1.06 4.74; C8 0.35 -2.20 3.17; H9 1.11 -2.87 2.77; C10 -1.03 -2.13 2.75; H11 -1.55 -2.90 2.16; Cl12 1.04 2.23 2.57; Cl13 3.36 -0.59 2.33; H14 -1.69 0.87 1.94; Hf(s) 1.03 2.08 -0.04; Hf(s) 2.09 -1.00 0.03; Hf(s) -2.08 1.05 -0.04; Hf(s) -1.01 -2.02 -0.04; N(s) 0.01 0.05 -0.03; Hf(s) 5.02 0.01 -0.06"}}, "run_times": ["a search for a fragment's poses with the learned potential PET-MAD (94 atoms): 726 s on 16 vCPUs (Intel Xeon).", "a search for a step's saddles with the learned potential PET-MAD (94 atoms): 1,347 s on 16 vCPUs (Intel Xeon).", "rev-vdW-DF2 search for a saddle and its ends in our DFT code, with the learned potential PET-MAD choosing the steps (94 atoms): 1,625 s on 16 vCPUs (Intel Xeon).", "rev-vdW-DF2 relaxation of a slab in our DFT code (80 atoms): 41 s on 16 vCPUs (AMD EPYC).", "rev-vdW-DF2 single point on a slab in our DFT code, with a search for lower electronic states, 3 runs (80 to 94 atoms): 50 to 1,227 s each on 16 vCPUs (AMD EPYC, Intel Xeon).", "r²SCAN+rVV10 single point on a slab in our DFT code, with a search for lower electronic states, 2 runs (80 to 94 atoms): 185 to 772 s each on 16 vCPUs (AMD EPYC, Intel Xeon).", "optB88-vdW single point on a slab in our DFT code, with a search for lower electronic states, 2 runs (80 to 94 atoms): 68 to 86 s each on 16 vCPUs (AMD EPYC).", "RPBE single point on a slab in our DFT code, with a search for lower electronic states, 2 runs (80 to 94 atoms): 60 s each on 16 vCPUs (AMD EPYC).", "searches for saddles and their ends with a learned potential, and not DFT (94 atoms): 34 s on one shared H100.", "rev-vdW-DF2 force constants of an adsorbate by finite differences in our DFT code, 3 runs (94 atoms): 744 to 1,642 s each on 16 vCPUs (AMD EPYC, Intel Xeon)."]}